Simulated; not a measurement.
{"formula": "TiAu3Al", "space_group": "Pm-3m", "property": "Mössbauer parameters", "of": {"nucleus": "197Au"}, "method": {"name": "r²SCAN", "program": "dft", "known_error": "Those of linear gold(I) were 11 to 38% too small, and those of square-planar gold(III) up to 1.9 mm/s off, most of all where the measured one is near zero. These runs use the DFT code's usual PAW data, as the ground state did."}, "notes": ["The hyperfine field rests on the calculated magnetic order, leaves out its orbital and dipolar parts, which can be as large, and isn't given as a value. It has hardly been tested at this nucleus, and may be several times off.", "Spin–orbit coupling is left out, which can move the gradients at and beside Au. In our tests it moved some heavy elements' by next to nothing, and Bi's in Bi₂Se₃ by over half.", "The gradients are those of the magnetic state, whose order, uneven filling of the orbitals or slight distortion can give a site a gradient or an asymmetry that the structure's symmetry forbids.", "The line was fitted to shifts from −1.47 to +2.45 mm/s, so one outside that range may be further off."], "caution": "Some of these results are doubtful; see the notes after them.", "structure": {"cell": {"a": 6.345}, "sites": [["Ti", "3c", 0, 0.5, 0.5], ["Au", "1b", 0.5, 0.5, 0.5], ["Au", "8g", 0.2331, 0.2331, 0.2331], ["Al", "3d", 0.5, 0, 0]], "relaxed_in": "r²SCAN", "starting_structure": "a calculated one from the Alexandria database"}, "values": {"sites": {"Au1": {"isomer_shift_mm_per_s": null, "quadrupole_splitting_mm_per_s": -0.05, "contact_hyperfine_field_T": null}, "Au2": {"isomer_shift_mm_per_s": null, "quadrupole_splitting_mm_per_s": 0.76, "Vzz_1e21_V_per_m2": 7.15, "asymmetry": 0.06, "Vzz_axis": "along ⟨111⟩ (towards a neighbouring Au)", "contact_hyperfine_field_T": null}}}, "ground_state": {"method": "r²SCAN", "program": "dft", "energy_above_hull_meV_per_atom": 83, "magnetic_order": "antiferromagnetic"}, "notes_on_the_results": {"notes": ["The parameters are for atoms at rest. Velocities are for the γ ray of 77.3 keV. The splitting has the sign of eQVzz, for the ground level's tabulated quadrupole moment Q of +547 mb (Stone, IAEA, INDC(NDS)-0833, 2021). A site's number counts its element's sites in the structure's order.", "At Au1 the isomer shift comes out as +0.23 mm/s.", "At Au1, a coarser mesh of k-points changes the quadrupole splitting by 0.02 mm/s.", "So its gradient, in 10²¹ V/m², isn't given as a value: Vzz = −0.45 along ⟨100⟩ (towards a neighbouring Ti) and η = 0.", "At Au1 the calculation gives a contact hyperfine field of −4.8 T, counted as positive along the crystal's net spin moment.", "At Au2 the isomer shift comes out as +3.55 mm/s.", "At Au2 the calculation gives a contact hyperfine field of −3.1 T, counted as positive along the crystal's net spin moment.", "By Löwdin's projections in the DFT code, Au1's d orbitals hold 9.73 electrons, and dxy + dx²−y² − (dxz + dyz)/2 − dz² is 0.00, with z along the axis of Vzz; Au2's d orbitals hold 9.63 electrons, and dxy + dx²−y² − (dxz + dyz)/2 − dz² is −0.09, with z along the axis of Vzz. These counts move charge from anions to cations, so they compare only between sites with like neighbours, and to about 0.03 electron. A positive imbalance makes Vzz more positive, but uneven p orbitals, which aren't counted, often outweigh it.", "The isomer shift is against a source in Pt, from the density at the nucleus by a straight line that is fitted to the measured shifts of 12 sites. It misses those by nearly a fifth of their range, so the shift isn't given as a value.", "The structure's symmetry would allow no gradient at Au1, but the magnetic order, or a distortion too slight to be shown, breaks that symmetry.", "The remaining notes are on the crystal's structure and ground state.", "DFT often gives a metal weak moments that the real one lacks, so this one's may not be real.", "In its magnetic order, a distortion strains the crystal by up to 0.9%, which is averaged out in the structure that is given."]}, "run_times": {"this_property": ["r²SCAN single point with electric field gradients (30 atoms, 192 k-points, spin-polarised): 7.6 min on 16 vCPUs (Intel Xeon).", "r²SCAN single point with electric field gradients on a coarser k-mesh as a check (30 atoms, 100 k-points, spin-polarised): 4.3 min on 4 vCPUs (Intel Xeon).", "r²SCAN single point (30 atoms, 216 k-points, spin-polarised): 1.9 min on 16 vCPUs (Intel Xeon).", "Together these used 2.8 vCPU-hours."]}}